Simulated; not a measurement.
{"material": "amorphous SiO₂/largely crystalline HfO₂ with an oxide layer of Ac", "family": "dipole layers between amorphous silica and largely crystalline hafnia", "design": {"dopant": "Ac", "codopant": null, "share": 50}, "added_cations_1e14_per_cm2": {"Ac": 7.26}, "method": "Learned potentials made this structure. NEP89 quenched the two films, and PET-MAD relaxed them, and then, with every mass set to 25 u, melted the middle of the stack at 5000 K, held it at 3200 K for 4.5 ps, cooled it to 1400 K in 9 ps and then to 100 K, and relaxed it. r²SCAN at 500 eV (PAW, Γ point, dipole correction) then relaxed it for up to 12 steps, towards 0.12 eV/Å. Atoms tagged 0 stayed where the potentials put them, and those tagged 2 moved as one body. The undoped stacks' and crystalline oxides' values were calculated beforehand in the DFT code, with the same PAW files. A threshold shift is the vacuum step of a blank, which is the same stack with a layer of HfO₂, less this stack's.", "check_against_measurements": "This method missed its check: for six elements, differences between mean shifts were 0.32 V off, where 0.25 was allowed and predicting no change gives 0.44. That supports a large change's direction, and not its size. The other quantities are unchecked. No measured shift was compared for Ac.", "limits": "There is no silicon channel, gate metal or fixed charge, and the layer was put at the interface by hand. The potentials have no explicit long-range electrostatics. PET-MAD's energies favour large dipoles more than r²SCAN's do, so it probably exaggerates differences between layers. The slab's free faces can set its gap. The melt's height is fixed by an assumed volume for each oxide, which the added thickness mostly repeats.", "note": "This is one small glass. Its step scatters from glass to glass by 0.6 to 1.2 V, depending on the layer, so only the mean of many is a prediction. A state's shares are as the DFT code divides it among the atoms, and another division would give other shares.", "zero_of_the_shifts": "The blank only adds HfO₂ to HfO₂, which should shift nothing, yet its vacuum step lies 0.26 ± 0.05 V from that of the stack with no layer, for an unknown cause. So the zero of these shifts is unsure by about that much, and those from the blank were mostly more negative than the measured ones.", "threshold_shift_of_all_cells_V": {"mean": -0.705, "standard_error": 0.076, "cells": 128, "mean_from_the_stack_with_no_layer": -0.44}, "r2SCAN": {"vacuum_step_hafnia_less_silica_eV": -1.51, "slab_gap_eV": 3.839, "highest_filled_state_shares": {"Si": 0.0, "O": 0.91, "Hf": 0.01, "Ac": 0.07}, "lowest_empty_state_shares": {"Si": 0.0, "O": 0.43, "Hf": 0.56, "Ac": 0.01}, "threshold_shift_V": -0.343, "largest_force_left_eV_per_angstrom": 0.049, "dopants": {"Ac": {"effective_coordination_number": 6.34, "oxygen_bond_angstrom": 2.585, "share_of_its_oxygens_on_Si": 0.35, "share_of_its_oxygens_on_Hf": 0.59}}, "Si_O_Si_bridges": 44, "oxygens_on_one_Si": 8, "O_O_bonds": 0}, "structure_from_the_learned_potentials": {"cell_angstrom": [10.5, 10.5, 30.0], "elements": "Si Si Si O O O O O Si O O O O O O O O O Si O Si O O O Si O O O O O Si O Si O O Si Si O Si Si Si O O O Si O O O Si O O Si O Si Si O O O O O O O O Si O O O Si Si O Si Si Hf O O Hf Hf O Hf O O O O O O Hf O Hf O Hf Hf O O Hf Hf O O O O Hf O O Hf O O O O Hf Hf Hf O Hf O O O O O Hf O O O O O Hf O Hf Hf O Hf O O O Hf O Hf O O O O O Hf O O O Ac O O Ac Ac O O O O O O Ac Ac O Ac O Ac Ac O O", "tags": "10100011001001011011010010101011010110001111011001101101000110010101100012212221222112122222121212221112112111221111212111212122111122222121112111111111111111111111", "positions_angstrom": [[6.113, 6.978, 11.175], [5.356, 6.507, 5.929], [5.441, 1.829, 9.251], [4.18, 5.397, 5.768], [1.628, 4.806, 5.696], [1.114, 8.47, 7.863], [4.847, 3.003, 10.179], [6.124, 5.306, 11.047], [8.049, 5.33, 6.14], [6.78, 2.412, 8.593], [1.057, 2.154, 13.362], [6.089, 2.103, 6.077], [2.906, 4.525, 7.992], [4.455, 0.516, 12.71], [0.042, 10.028, 6.064], [9.711, 8.452, 12.612], [5.328, 7.339, 12.53], [6.75, 5.894, 5.335], [2.779, 5.637, 9.177], [7.704, 7.274, 11.366], [1.043, 8.726, 6.27], [5.526, 7.783, 9.883], [2.514, 9.02, 5.711], [9.442, 9.755, 8.397], [0.146, 2.033, 9.496], [4.476, 9.098, 7.615], [6.948, 9.882, 12.226], [7.927, 3.803, 6.649], [1.154, 10.147, 12.796], [8.487, 1.21, 6.846], [9.284, 3.713, 10.502], [0.933, 1.235, 10.7], [0.017, 8.71, 9.02], [8.838, 3.784, 12.032], [3.513, 2.834, 6.055], [0.549, 1.113, 12.258], [7.953, 0.51, 12.937], [0.571, 7.324, 5.61], [4.574, 1.642, 6.428], [4.758, 7.742, 8.449], [5.782, 0.541, 11.88], [10.098, 6.063, 11.826], [5.684, 0.602, 10.275], [8.329, 6.415, 13.765], [0.358, 5.767, 6.049], [9.045, 2.174, 9.859], [0.635, 9.176, 10.421], [5.62, 6.753, 7.511], [9.351, 6.058, 8.575], [0.411, 3.582, 9.981], [8.766, 4.943, 9.586], [4.083, 9.208, 6.034], [1.408, 5.997, 9.975], [1.196, 6.059, 11.572], [9.804, 0.37, 7.268], [9.645, 7.411, 9.368], [4.896, 7.964, 5.31], [0.142, 5.61, 7.67], [4.504, 1.344, 8.033], [6.855, 1.709, 12.563], [1.837, 5.055, 12.618], [0.369, 1.413, 7.973], [4.37, 0.25, 5.61], [4.809, 4.317, 11.09], [9.456, 5.36, 5.314], [1.706, 7.569, 12.12], [3.315, 7.041, 8.615], [0.68, 8.82, 11.987], [8.922, 7.016, 12.386], [8.207, 6.273, 7.461], [3.06, 4.377, 6.369], [7.349, 2.369, 7.057], [8.052, 2.503, 20.436], [9.874, 5.197, 24.634], [6.377, 8.004, 24.69], [4.226, 8.497, 17.259], [1.127, 9.155, 24.259], [9.876, 10.446, 24.635], [8.124, 3.904, 24.263], [1.399, 4.022, 19.806], [1.126, 7.685, 22.868], [1.124, 5.16, 22.676], [2.874, 5.197, 24.63], [2.14, 1.045, 15.858], [6.46, 6.632, 21.06], [2.876, 1.321, 23.16], [9.846, 6.891, 21.053], [8.127, 9.154, 24.263], [6.372, 2.754, 24.69], [6.374, 1.318, 23.165], [1.125, 3.905, 24.258], [8.123, 2.433, 22.877], [2.764, 4.281, 15.179], [2.876, 6.571, 23.16], [8.269, 9.198, 17.769], [4.634, 10.41, 22.677], [10.303, 5.599, 17.044], [2.876, 8.007, 24.685], [4.631, 5.161, 22.678], [4.626, 3.904, 24.26], [8.963, 9.428, 19.674], [2.959, 1.306, 20.969], [8.726, 5.372, 18.217], [8.126, 7.684, 22.874], [7.399, 4.434, 17.144], [3.481, 9.065, 20.518], [8.124, 5.157, 22.68], [7.556, 2.382, 16.671], [1.068, 5.801, 20.513], [2.82, 0.998, 17.695], [4.628, 7.685, 22.872], [9.873, 1.318, 23.163], [8.886, 4.237, 19.821], [2.858, 6.489, 21.014], [4.364, 8.645, 15.303], [6.339, 1.452, 21.025], [8.124, 10.408, 22.68], [7.999, 7.937, 20.664], [6.375, 5.195, 24.637], [1.192, 1.035, 18.897], [3.614, 2.726, 17.817], [9.919, 8.694, 16.76], [1.124, 10.41, 22.676], [4.679, 7.425, 20.495], [9.878, 8.006, 24.686], [1.072, 7.309, 16.872], [4.629, 9.155, 24.261], [1.123, 2.434, 22.869], [1.247, 2.234, 20.482], [3.055, 6.79, 16.723], [1.021, 6.853, 14.949], [6.142, 9.062, 20.404], [6.377, 6.568, 23.164], [4.626, 2.435, 22.871], [9.874, 6.569, 23.162], [6.376, 10.445, 24.639], [2.877, 10.447, 24.629], [9.851, 1.67, 20.96], [2.873, 2.757, 24.684], [8.061, 7.163, 18.766], [4.836, 0.121, 20.456], [9.104, 2.768, 15.449], [9.876, 2.756, 24.688], [6.495, 8.722, 16.96], [10.296, 0.413, 15.405], [4.675, 3.918, 12.648], [8.053, 10.489, 14.442], [1.104, 9.236, 20.075], [0.367, 4.539, 14.59], [7.403, 2.2, 18.672], [8.502, 0.531, 17.02], [5.554, 5.806, 15.028], [9.436, 0.877, 12.443], [3.661, 5.235, 10.472], [2.242, 9.157, 17.603], [6.961, 4.228, 13.636], [4.613, 4.756, 17.025], [4.446, 10.451, 18.4], [6.564, 8.274, 14.518], [4.785, 7.018, 18.6], [3.532, 2.203, 14.185], [3.386, 6.546, 14.059], [0.997, 7.047, 18.989], [5.938, 2.688, 15.535]]}, "structure_after_r2SCAN": {"cell_angstrom": [10.5, 10.5, 30.0], "elements": "Si Si Si O O O O O Si O O O O O O O O O Si O Si O O O Si O O O O O Si O Si O O Si Si O Si Si Si O O O Si O O O Si O O Si O Si Si O O O O O O O O Si O O O Si Si O Si Si Hf O O Hf Hf O Hf O O O O O O Hf O Hf O Hf Hf O O Hf Hf O O O O Hf O O Hf O O O O Hf Hf Hf O Hf O O O O O Hf O O O O O Hf O Hf Hf O Hf O O O Hf O Hf O O O O O Hf O O O Ac O O Ac Ac O O O O O O Ac Ac O Ac O Ac Ac O O", "tags": "10100011001001011011010010101011010110001111011001101101000110010101100012212221222112122222121212221112112111221111212111212122111122222121112111111111111111111111", "positions_angstrom": [[6.194, 6.904, 11.11], [5.356, 6.507, 5.929], [5.46, 1.789, 9.25], [4.18, 5.397, 5.768], [1.628, 4.806, 5.696], [1.114, 8.47, 7.863], [4.853, 2.922, 10.211], [6.203, 5.247, 10.9], [8.049, 5.33, 6.14], [6.78, 2.412, 8.593], [1.172, 2.044, 13.319], [6.089, 2.103, 6.077], [2.906, 4.525, 7.992], [4.584, 0.307, 12.613], [0.042, 10.028, 6.064], [9.804, 8.373, 12.593], [5.404, 7.219, 12.467], [6.75, 5.894, 5.335], [2.816, 5.624, 9.18], [7.782, 7.209, 11.326], [1.043, 8.726, 6.27], [5.572, 7.763, 9.858], [2.514, 9.02, 5.711], [9.442, 9.755, 8.397], [0.184, 2.01, 9.5], [4.476, 9.098, 7.615], [7.107, 9.776, 12.081], [7.927, 3.803, 6.649], [1.262, 10.064, 12.748], [8.487, 1.21, 6.846], [9.355, 3.7, 10.506], [1.015, 1.185, 10.647], [0.017, 8.71, 9.02], [8.965, 3.749, 12.05], [3.513, 2.834, 6.055], [0.65, 1.025, 12.209], [8.052, 0.409, 12.855], [0.571, 7.324, 5.61], [4.574, 1.642, 6.428], [4.758, 7.742, 8.449], [5.906, 0.402, 11.78], [10.169, 6.007, 11.766], [5.765, 0.514, 10.181], [8.418, 6.345, 13.725], [0.358, 5.767, 6.049], [9.087, 2.159, 9.869], [0.682, 9.137, 10.404], [5.62, 6.753, 7.511], [9.351, 6.058, 8.575], [0.47, 3.555, 9.968], [8.812, 4.916, 9.577], [4.083, 9.208, 6.034], [1.44, 5.962, 9.947], [1.267, 5.992, 11.548], [9.804, 0.37, 7.268], [9.643, 7.412, 9.356], [4.896, 7.964, 5.31], [0.142, 5.61, 7.67], [4.504, 1.344, 8.033], [6.942, 1.596, 12.473], [1.906, 4.941, 12.535], [0.369, 1.413, 7.973], [4.37, 0.25, 5.61], [4.882, 4.285, 11.06], [9.456, 5.36, 5.314], [1.8, 7.494, 12.076], [3.315, 7.041, 8.615], [0.768, 8.735, 11.957], [9.001, 6.944, 12.349], [8.207, 6.273, 7.461], [3.06, 4.377, 6.369], [7.349, 2.369, 7.057], [8.265, 2.244, 20.361], [10.068, 4.921, 24.555], [6.571, 7.728, 24.61], [4.394, 8.23, 17.193], [1.322, 8.879, 24.179], [10.07, 10.171, 24.556], [8.319, 3.628, 24.184], [1.594, 3.757, 19.736], [1.32, 7.409, 22.789], [1.318, 4.885, 22.597], [3.069, 4.921, 24.551], [2.292, 0.813, 15.779], [6.636, 6.343, 20.998], [3.07, 1.045, 23.081], [10.035, 6.623, 20.994], [8.322, 8.878, 24.184], [6.567, 2.478, 24.611], [6.569, 1.042, 23.086], [1.319, 3.629, 24.179], [8.317, 2.157, 22.797], [2.901, 4.081, 15.133], [3.071, 6.295, 23.081], [8.426, 8.932, 17.7], [4.828, 10.134, 22.598], [10.45, 5.348, 16.929], [3.071, 7.731, 24.606], [4.825, 4.885, 22.599], [4.82, 3.629, 24.181], [9.12, 9.146, 19.609], [3.155, 1.037, 20.908], [8.888, 5.078, 18.101], [8.32, 7.408, 22.795], [7.527, 4.151, 17.088], [3.678, 8.811, 20.437], [8.319, 4.882, 22.601], [7.669, 2.098, 16.583], [1.25, 5.524, 20.422], [2.986, 0.701, 17.592], [4.822, 7.409, 22.793], [10.068, 1.043, 23.084], [9.097, 3.986, 19.74], [3.035, 6.229, 20.949], [4.459, 8.511, 15.27], [6.536, 1.189, 20.959], [8.319, 10.133, 22.601], [8.186, 7.629, 20.561], [6.569, 4.919, 24.558], [1.354, 0.77, 18.796], [3.726, 2.428, 17.851], [10.094, 8.472, 16.724], [1.318, 10.134, 22.597], [4.857, 7.162, 20.419], [10.073, 7.73, 24.607], [1.216, 7.071, 16.788], [4.823, 8.879, 24.182], [1.318, 2.158, 22.79], [1.463, 1.958, 20.356], [3.201, 6.568, 16.658], [1.154, 6.699, 14.874], [6.328, 8.779, 20.348], [6.571, 6.292, 23.085], [4.82, 2.159, 22.792], [10.069, 6.294, 23.083], [6.57, 10.169, 24.56], [3.071, 10.171, 24.55], [10.068, 1.41, 20.893], [3.068, 2.481, 24.605], [8.251, 6.863, 18.688], [5.033, -0.149, 20.334], [9.225, 2.523, 15.426], [10.07, 2.48, 24.608], [6.643, 8.462, 16.933], [10.432, 0.2, 15.318], [4.776, 3.933, 12.628], [8.116, 10.393, 14.362], [1.264, 8.968, 19.96], [0.467, 4.331, 14.495], [7.652, 1.923, 18.617], [8.593, 0.244, 16.943], [5.706, 5.683, 15.032], [9.544, 0.782, 12.39], [3.726, 5.202, 10.44], [2.404, 8.909, 17.583], [7.062, 4.137, 13.675], [4.7, 4.502, 16.971], [4.657, 10.19, 18.316], [6.662, 8.169, 14.441], [4.948, 6.727, 18.553], [3.682, 2.016, 14.098], [3.515, 6.35, 14.008], [1.167, 6.74, 18.908], [6.038, 2.462, 15.475]]}, "run_times": ["melt and quench of 2 cells with the learned potential PET-MAD, 64 runs (164 atoms): 2,915 to 5,634 s each on 4 vCPUs (AMD EPYC, Intel Xeon).", "r²SCAN relaxation, 128 runs (164 atoms): 361 to 2,056 s each on 16 vCPUs (AMD EPYC, Intel Xeon).", "HSE06 single point, 4 runs (164 atoms): 862 to 1,192 s each on 16 vCPUs (AMD EPYC)."]}